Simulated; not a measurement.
{"formula": "Hf4C2Bi", "space_group": "R-3m", "property": "relaxed structure and formation energy", "method": {"name": "r²SCAN", "program": "dft", "known_error": "On alloys and other crystals with few anions or none in our tests, it missed measured formation enthalpies by 0.05 eV per atom and volumes by 1.5% on average. Its competing phases and elements may have used any of our builds. Put on one zero, their energies agreed within 0.13 meV per atom in nine of ten, but about one magnetic run in fifty ended in another state."}, "notes": ["A learned potential took the relaxation's first steps, and DFT finished it. No distortion of lower symmetry was looked for, except any that an order of spins or orbitals brings, so the crystal may be unstable against one.", "The values with spin–orbit coupling rest on a further run, with no atom moved. All the others leave it out.", "The hull is built from a list of measured and predicted phases of these elements, in the same method. Most of those were relaxed by a learned potential and then loosely by DFT, which in a few left the potential's cell as it was.", "In our tests the cohesive energies of 22 transition metals missed by 0.4 eV per atom on average, and a compound carries its elements' errors in proportion.", "Without spin–orbit coupling, which lowers free atoms of Tl, Pb, Bi and Po, the cohesive energy is too high.", "The states at the Fermi level are averaged over about 0.1 eV.", "A label such as Hf1 counts that element's sites, in the structure's order.", "Our list of phases has no other structure of this formula, so none was compared."], "structure": {"cell": {"a": 3.37, "c": 37.287}, "sites": [["Hf", "6c", 0, 0, 0.1309], ["Hf", "6c", 0, 0, 0.2674], ["C", "6c", 0, 0, 0.4292], ["Bi", "3a", 0, 0, 0]], "relaxed_in": "r²SCAN", "before_relaxation": {"source": "a calculated one from the Alexandria database", "space_group": "R-3m", "cell": {"a": 3.375, "c": 37.608}, "sites": [["Hf", "6c", 0, 0, 0.1308], ["Hf", "6c", 0, 0, 0.2672], ["C", "6c", 0, 0, 0.4298], ["Bi", "3a", 0, 0, 0]]}}, "values": {"formation_energy_eV_per_atom": -0.675, "energy_above_hull_meV_per_atom": 62, "cohesive_energy_eV_per_atom": 6.81, "band_gap_eV": 0.0, "states_at_fermi_level_per_eV_per_atom": 0.5, "unenhanced_sommerfeld_coefficient_mJ_per_K2_per_mol_of_atoms": 1.17, "density_g_per_cm3": 12.86, "volume_Å3_per_atom": 17.47, "magnetic_order": "none", "formation_energy_with_spin_orbit_eV_per_atom": -0.667, "band_gap_with_spin_orbit_eV": 0.0, "states_at_fermi_level_with_spin_orbit_per_eV_per_atom": 0.5, "dimensions_of_bonding": 3, "is_polar": false, "nearest_neighbours_Å": {"Hf–C": 2.24, "Hf–Bi": 3.14}, "neighbours": {"Hf1": "3 C at 2.34 Å and 12 Hf (3 at 3.11, 3 at 3.30 and 6 at 3.37 Å)", "Hf2": "3 C at 2.24 Å, 9 Hf (3 at 3.11 and 6 at 3.37 Å) and 3 Bi at 3.14 Å", "C": "6 Hf (3 at 2.24 and 3 at 2.34 Å) [CHf₆ octahedron, angles 85 to 97°]", "Bi": "6 Hf at 3.14 Å and 6 Bi at 3.37 Å [cuboctahedron]"}, "lowest_mixture_of_other_formulas": [{"formula": "Hf3CBi", "space_group": "Cmcm", "share_of_atoms": 0.536, "formation_energy_eV_per_atom": -0.579, "structure_is_from": "Alexandria"}, {"formula": "Hf6C5", "space_group": "C2/m", "share_of_atoms": 0.393, "formation_energy_eV_per_atom": -1.04, "structure_is_from": "Alexandria"}, {"formula": "HfBi", "space_group": "Cmcm", "share_of_atoms": 0.071, "formation_energy_eV_per_atom": -0.25, "structure_is_from": "the Materials Project"}], "energy_above_that_mixture_meV_per_atom": 62}, "notes_on_the_results": {"notes": ["Through its 3 C, each Hf shares edges with 3 Hf, and corners with 9 Hf (Hf–C–Hf 92 to 176°). That count leaves out Bi.", "The formation energy is relative to hcp Hf, graphite and rhombohedral Bi.", "No lower state came from starting with parallel or opposed spins."]}, "run_times": {"relaxation_and_ground_state": ["The learned potential PET-MAD, first guess at the structure, which DFT may not use (7 atoms): 11 s on 4 vCPUs (AMD EPYC).", "r²SCAN single point, 11 runs: from 8 s (7 atoms, 289 k-points, light settings) to 34 s (14 atoms, 169 k-points, spin-polarised, light settings) on 4 vCPUs (AMD EPYC), summing to 2.8 min.", "r²SCAN single point, 2 runs (14 atoms, spin-polarised, light settings): 19 s (196 k-points) and 20 s (200 k-points) on 16 vCPUs (AMD EPYC).", "r²SCAN relaxation (7 atoms, 361 k-points, 6 steps): 22 s on 4 vCPUs (AMD EPYC).", "r²SCAN single point with band energies (7 atoms, 432 k-points, bands at 208 k-points): 19 s on 4 vCPUs (AMD EPYC).", "r²SCAN single point with density of states (7 atoms, 169 k-points, 1,352-point k-mesh for the density of states): 18 s on 4 vCPUs (AMD EPYC).", "r²SCAN+SOC single point with density of states (7 atoms, 169 k-points, 1,352-point k-mesh for the density of states): 22 s on 16 vCPUs (AMD EPYC).", "Together these used 32 vCPU-minutes."]}}